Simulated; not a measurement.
{"formula": "C2N3S3", "space_group": "P2_1/c", "property": "band gap and magnetic moments under pressure", "method": {"name": "r²SCAN+rVV10, from cells of slightly less and more volume with the shape and atoms relaxed, at 0 K", "program": "dft", "known_error": "In our tests of r²SCAN on nine mostly stiff crystals without moments, the gap's dE/d ln V was on average 1.0 eV from the measured one and its dE/dP 7 meV per GPa, though a soft crystal's error per GPa can be many times that, and those tests say nothing of a magnet's slopes."}, "notes": ["Its molecules, chains or layers are only weakly bound to one another, so the modulus, and any slope per GPa, is rough.", "The remaining notes are on the crystal's structure and ground state.", "r²SCAN+rVV10 can choose the wrong magnetic order, or give one to a crystal that really has none."], "caution": "The crystal's structure or ground state is in some doubt; see the notes after the results.", "structure": {"cell": {"a": 9.33, "b": 3.573, "c": 14.919, "beta": 104.67}, "sites": [["C", "4e", 0.1746, 0.2423, 0.0843], ["C", "4e", 0.3205, 0.1224, 0.6274], ["N", "4e", 0.1503, 0.1919, 0.9943], ["N", "4e", 0.187, 0.192, 0.7566], ["N", "4e", 0.4047, 0.0698, 0.5699], ["S", "4e", 0.0652, 0.1793, 0.1608], ["S", "4e", 0.3035, 0.1858, 0.4661], ["S", "4e", 0.3514, 0.062, 0.7459]], "relaxed_in": "r²SCAN+rVV10", "starting_structure": "a measured one from the Crystallography Open Database"}, "values": {"gap_slope_with_pressure_meV_per_GPa": -185, "gap_slope_with_log_volume_eV": 2.54, "least_direct_gap_slope_with_log_volume_eV": 2.66, "log_moment_slope_with_log_volume": 2.03, "hydrostatic_bulk_modulus_GPa": 13.7}, "ground_state": {"method": "r²SCAN+rVV10", "program": "dft", "energy_above_hull_meV_per_atom": 438, "band_gap_eV": 0.76, "magnetic_order": "antiferromagnetic"}, "notes_on_the_results": {"notes": ["With 2% less and more volume (steps of 0.02 in ln V), and the shape and atoms relaxed, in the same magnetic order, the pressure changes by +0.29 and −0.25 GPa, which is a bulk modulus of 13.7 GPa. Each 1% of volume changes a by 0.11%, b by 0.68% and c by 0.22%, and the angles too.", "The r²SCAN+rVV10 gap changes by −54 meV when squeezed and by +47 meV when stretched, so dE/d ln V is 2.54 eV and dE/dP is −185.5 meV per GPa.", "The least direct gap changes by −56 meV when squeezed and by +50 meV when stretched, so its dE/d ln V is 2.66 eV and its dE/dP is −194.4 meV per GPa.", "The integral of the spin density's size, which is 0.13 μB per atom, changes by −4.48% when squeezed and by +3.63% when stretched, so d ln m/d ln V is 2.03.", "The remaining notes are on the crystal's structure and ground state.", "Its volume ends 6% smaller than in the measured structure from which it began. The calculation leaves out thermal and zero-point expansion.", "Where a spin is spread over several atoms, as here, the gap in r²SCAN+rVV10 was typically about half of HSE06's in our tests."]}, "run_times": {"this_property": ["r²SCAN+rVV10 relaxation in a fixed cell, 9 runs (64 atoms, 48 k-points, spin-polarised): from 2.0 min (1 step) to 8.6 min (8 steps) on 16 vCPUs (Intel Xeon), summing to 49 min.", "r²SCAN+rVV10 single point with band energies, 3 runs (64 atoms, 48 k-points, spin-polarised): from 95 s to 2.8 min (both of those: bands at 49 k-points) on 16 vCPUs (Intel Xeon), summing to 6.5 min.", "Together these used 15 vCPU-hours."]}}